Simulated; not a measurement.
{"formula": "Li2MgRuO4", "space_group": "P2/m", "property": "band gap", "method": {"name": "HSE06, without phonons or spin–orbit coupling", "program": "dft", "known_error": "In our one test on a magnet of a 4d or 5d metal HSE06's gap was about 2 eV wider than the measured one, and in 44 magnetic insulators of 3d metals it missed by 0.7 eV on average."}, "notes": ["Whether the gap is direct is judged in the zone of the magnetic cell, which is twice as large as the crystal's primitive cell and folds its bands.", "The remaining notes are on the crystal's structure and ground state.", "r²SCAN can choose the wrong magnetic order, or give one to a crystal that really has none."], "caution": "Some of these results are doubtful; see the notes after them.", "structure": {"cell": {"a": 5.048, "b": 3.038, "c": 5.069, "beta": 108.38}, "sites": [["Li", "1a", 0, 0, 0], ["Li", "1f", 0, 0.5, 0.5], ["Mg", "1e", 0.5, 0.5, 0], ["Ru", "1g", 0.5, 0, 0.5], ["O", "2m", 0.2721, 0, 0.7487], ["O", "2n", 0.2679, 0.5, 0.2671]], "relaxed_in": "r²SCAN", "starting_structure": "a calculated one, made by putting other elements into a structure from the Materials Project or the Crystallography Open Database and relaxing it with the learned potential PET-OMat"}, "values": {"band_gap_eV": 2.09, "gap_type": "indirect", "least_direct_gap_eV": 2.26}, "ground_state": {"method": "r²SCAN", "program": "dft", "energy_above_hull_meV_per_atom": 16, "band_gap_eV": 0.56, "magnetic_order": "antiferromagnetic"}, "notes_on_the_results": {"notes": ["HSE06 can hold up moments and open a false gap in a compound of a 4d or 5d metal that is really a metal, as many ruthenates and molybdates are.", "The remaining notes are on the crystal's structure and ground state.", "The ground state leaves out spin–orbit coupling, which is strong on Ru, and can change or remove the moments, and with them the order and any gap."]}, "run_times": {"this_property": ["HSE06 single point with band energies (16 atoms, 48 k-points, bands at 9 k-points, spin-polarised): 40 s on 16 vCPUs (Intel Xeon)."]}}